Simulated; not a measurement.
{"formula": "AgIn2SbO6", "space_group": "R3", "property": "spin–orbit splittings at the band edges", "method": {"name": "r²SCAN with spin–orbit coupling", "program": "dft", "known_error": "In our tests on 11 semiconductors with no atom heavier than tellurium, r²SCAN's split-off energies were typically 5% under the measured ones (in Carrier and Wei, arXiv:cond-mat/0403409), while its gaps are usually too narrow, and its spin splittings have had only one test against measurement (Sakano et al., arXiv:1205.3005)."}, "notes": ["The bands, and so the gap, were made self-consistent with spin–orbit coupling, with no atom moved.", "Coordinates of k are in the reciprocal axes of the conventional cell.", "The remaining notes are on the crystal's structure and ground state.", "r²SCAN puts Cu's and Ag's filled d levels too high, so such a compound's gap is typically 0.8 to 1.5 eV too narrow, and can close."], "caution": "Some of these results are doubtful; see the notes after them.", "structure": {"cell": {"a": 5.526, "c": 14.791}, "sites": [["Ag", "3a", 0, 0, 0], ["In", "3a", 0, 0, 0.2295], ["In", "3a", 0, 0, 0.7444], ["Sb", "3a", 0, 0, 0.5409], ["O", "9b", 0.0205, 0.346, 0.1433], ["O", "9b", 0.0845, 0.7122, 0.2973]], "relaxed_in": "r²SCAN", "starting_structure": "a calculated one from the Alexandria database"}, "values": {"r²SCAN_gap_without_the_coupling_eV": 0.43, "r²SCAN_gap_with_the_coupling_eV": 0.35, "valence_top_at": "near k = (0.29, 0.33, 0.58)", "conduction_bottom_at": "Γ", "valence_spin_splitting_meV": 110, "conduction_spin_splitting_meV": 0, "conduction_spin_splitting_coefficient_α_eV_Å": 0.06}, "ground_state": {"method": "r²SCAN", "program": "dft", "energy_above_hull_meV_per_atom": 66, "magnetic_order": "none"}, "notes_on_the_results": {"notes": ["r²SCAN's gap with the coupling, 0.35 eV, is well under HSE06's with spin–orbit coupling, 1.46, which can make the spin splittings many times too large.", "Without the coupling, neither edge is a threefold level that lies clear of the other bands, so no split-off energy is given.", "Spins at the valence edge: the band's two branches lie 115 meV apart. The edge is a valley away from the k-points at which time reversal makes them meet, so it has no linear coefficient. Of such points the band comes nearest to the edge at the zone-boundary point k = (0.5, 0, 0.5), 34 meV lower, near which its branches part by 2αk, with α of 0.13 eV Å roughly along [3 −1 −1], 0.06 roughly along [2 1 1], and next to nothing at right angles to both.", "Spins at the conduction edge: the band's two branches lie within 1 meV of each other. Near Γ they part by 2αk, with a linear coefficient α of 0.06 eV Å across [0 0 1] and next to nothing along it. The spins circle round the point at right angles to k, in Rashba's pattern. Their component along any one axis makes up at most 50% of their squared length, with each direction of k weighted by its splitting squared. Rashba's pattern makes up 100% of the spins' squared length, with the same weights."]}, "run_times": {"this_property": ["r²SCAN+SOC single point with band energies (10 atoms, 5×5×5 k-mesh, with a search for the band edges over many further k-points): 20 s on 16 vCPUs (AMD EPYC)."]}}